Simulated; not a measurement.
{"formula": "Ba2SrB18", "space_group": "P4/mmm", "property": "band gap", "method": {"name": "HSE06, without phonons or spin–orbit coupling, but for the values that name the coupling", "program": "dft", "known_error": "In our tests on 27 semiconductors to which it gave under 1 eV, HSE06 missed the measured gap by 0.2 eV on average."}, "notes": ["Whether the gap is direct is left open, since the calculated cell is nearly 3 copies of a smaller one, whose bands it folds together.", "The change that spin–orbit coupling makes to the gap is from HSE06 made self-consistent with it."], "caution": "The crystal's structure or ground state is in some doubt; see the notes after the results.", "values": {"band_gap_eV": 0.38, "gap_type": null, "least_direct_gap_eV": null, "band_gap_with_spin_orbit_eV": 0.38}, "structure": {"cell": {"a": 4.242, "c": 12.727}, "sites": [["Ba", "2g", 0, 0, 0.3321], ["Sr", "1a", 0, 0, 0], ["B", "2h", 0.5, 0.5, 0.0668], ["B", "2h", 0.5, 0.5, 0.2631], ["B", "2h", 0.5, 0.5, 0.4013], ["B", "4o", 0.2052, 0.5, 0.5], ["B", "8t", 0.2047, 0.5, 0.1642]], "relaxed_in": "r²SCAN", "starting_structure": "a calculated one from the Materials Project"}, "ground_state": {"method": "r²SCAN", "program": "dft", "energy_above_hull_meV_per_atom": 2, "band_gap_eV": 0.0, "magnetic_order": "none"}, "notes_on_the_results": {"notes": ["The remaining notes are on the crystal's structure and ground state.", "The ground state's bands, in r²SCAN, touch or overlap only slightly, and that functional can close a real gap."]}, "run_times": {"this_property": ["HSE06 single point with band energies, 3 runs (21 atoms, 147 k-points): from 35 s (bands at 4 k-points) to 48 s (bands at 5 k-points) on 16 vCPUs, summing to 2.1 min.", "r²SCAN+SOC single point with band energies (21 atoms, 128 k-points, with a search for the band edges over many further k-points): 20 s on 16 vCPUs (AMD EPYC).", "HSE06 single point with band energies, 3 runs (21 atoms, 50 k-points): from 13 s to 14 s (both of those: bands at 3 k-points) on 16 vCPUs (AMD EPYC), summing to 41 s.", "HSE06+SOC single point with band energies, 4 runs (21 atoms, 50 k-points): from 59 s (bands at 1 k-point) to 89 s (bands at 3 k-points) on 16 vCPUs (AMD EPYC), summing to 4.8 min.", "Together these used 2.1 vCPU-hours."]}}